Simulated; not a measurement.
{"formula": "NpBr3", "space_group": "P6_3/m", "property": "magnetic ordering temperature, exchange couplings and magnons", "method": {"name": "r²SCAN+U (U = 1 eV on Np) fit to collinear orders' energies, with a classical Monte Carlo", "program": "The DFT code and UppASD 6.0.2", "known_error": "Our tests had too few crystals with such spins to give its error."}, "notes": ["The couplings are from the energies of collinear orders, with the relaxed crystal held. 14 runs were made, in cells of up to 32 atoms. The k-meshes have 12 to 45 points. The order's distortion, which is averaged out of the structure, is left out of these runs too. It lowers the calculated order, so the model can understate that order's stability and its ordering temperature.", "The Curie–Weiss temperature is much rougher than an ordering temperature, and can have the wrong sign where couplings compete.", "With the same couplings, quantum spins S would have mean-field and Curie–Weiss temperatures (S + 1)/S times as large as these classical ones.", "With a U the couplings and magnons may still be too strong. Classical spins order too low, which can hide that in the temperature.", "The remaining notes are on the crystal's structure and ground state.", "The ground state's moments on neptunium are the spins alone, without the orbital moments that spin–orbit coupling brings. The real moments on neptunium, and their order, may be quite different, or they may vanish.", "With spin–orbit coupling a gap in r²SCAN+U is usually too narrow, so it needn't be nearer the real one than the gap without.", "r²SCAN+U can choose the wrong magnetic order, or give one to a crystal that really has none."], "caution": "The crystal's structure or ground state is in some doubt; see the notes after the results.", "structure": {"cell": {"a": 8.017, "c": 4.43}, "sites": [["Np", "2c", "1/3", "2/3", 0.25], ["Br", "6h", 0.3881, 0.0866, 0.25]], "relaxed_in": "r²SCAN+U (U = 1 eV on Np)", "starting_structure": "a measured one from the Crystallography Open Database"}, "values": {"curie_temperature_K": null}, "measured": ["Measurements find no magnetic order, down to 2.7 K, from the magnetic susceptibility (Jones et al., The Journal of Chemical Physics, 1974)."], "ground_state": {"method": "r²SCAN+U", "program": "dft", "energy_above_hull_meV_per_atom": 0, "magnetic_order": "ferromagnetic"}, "notes_on_the_results": {"notes": ["Because of the f moments of Np, none of the figures below is given as a value.", "They are fitted to E = −Σ J e·e over pairs of unit vectors, so a positive J favours parallel spins. There are 5 couplings, out to 8.9 Å, which take in those of longer bonds. Of the couplings, 2 are too small to tell from none, and taken as none. The fit misses the energies by 0.02 meV per spin, where those energies span 3.8 meV per spin. The spins are Np 4.0 μB, by the orders' net moments. Spin–orbit coupling is left out, and the functional describes the f moments of Np badly, so what follows may be far from the truth.", "The chief couplings in meV, each with the first atom's number of such neighbours: Np–Np −0.12 (2 at 4.43 Å), +0.62 (6 at 5.13 Å), +0.01 (6 at 8.10 Å).", "All of one atom's couplings add up to: Np +3.56 meV.", "In the model this order is stable against every small turn, so no spiral, canting or other order lies lower.", "In a classical Monte Carlo (UppASD) it orders at 9.9 K, against 14 K in mean field. The Curie–Weiss temperature is +14 K for these classical spins.", "Magnons, by UppASD's linear spin-wave theory without anisotropy: their band is 3.8 meV wide, and the stiffness D of ħω = Dq² is 7.6 meV Å², the geometric mean of three principal values that run from 4.3 to 10. That is an exchange stiffness A of 0.10 pJ/m.", "The remaining notes are on the crystal's structure and ground state.", "An order of the f orbitals shifts atoms by up to 0.02 Å, which is averaged out in the structure that is given."]}, "run_times": {"this_property": ["r²SCAN+U single point, 8 runs (spin-polarised): from 37 s (8 atoms, 45 k-points) to 3.0 min (16 atoms, 24 k-points) on 4 vCPUs (AMD EPYC), summing to 14 min.", "r²SCAN+U single point, 6 runs (spin-polarised): from 45 s (16 atoms, 24 k-points) to 4.0 min (32 atoms, 12 k-points) on 16 vCPUs (AMD EPYC), summing to 13 min.", "UppASD, classical Heisenberg Monte Carlo temperature scan with the model's ground state and spin waves (2 spins and 14 couplings per cell, supercells of some thousands of spins): 26 s on 16 vCPUs (AMD EPYC).", "Together these used 4.5 vCPU-hours."]}}